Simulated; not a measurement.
{"formula": "SrAg6Si2", "space_group": "P4/mmm", "property": "band gap", "method": {"name": "HSE06, without phonons or spin–orbit coupling", "program": "our DFT code", "known_error": "In our tests HSE06 closed several narrow gaps, of up to 0.3 eV, and an optical one of 0.75 eV. A zero can also be false where the real crystal has a lower symmetry."}, "values": {"band_gap_eV": 0.0}, "structure": {"cell": {"a": 4.434, "c": 8.688}, "sites": [["Sr", "1a", 0, 0, 0], ["Ag", "1b", 0, 0, 0.5], ["Ag", "1d", 0.5, 0.5, 0.5], ["Ag", "4i", 0, 0.5, 0.29], ["Si", "2h", 0.5, 0.5, 0.1367]], "relaxed_in": "r²SCAN", "starting_structure": "a calculated one from the Alexandria database"}, "ground_state": {"method": "r²SCAN", "program": "our DFT code", "energy_above_hull_meV_per_atom": 26, "band_gap_eV": 0.0, "magnetic_order": "none"}, "repeats": [{"of": "relaxation and ground state", "report": ["VASP relaxed SrAg₆Si₂ again in r²SCAN, from our DFT code's structure but with its own starting spins, with VASP's own PAW files and energies of the elements. Our DFT code's values are in brackets.", "It has space group P4/mmm, with a = 4.422 Å (4.434 Å), c = 8.731 Å (8.688 Å), and no atom shifted by more than 0.008 Å within the cell.", "Formation energy: −0.151 eV per atom (−0.151).", "Volume: 18.97 Å³ per atom (18.98).", "Gap in HSE06: 0.00 eV (0.00).", "Gap in r²SCAN: 0.00 eV (0.00)."], "run_times": {"this_calculation": ["The learned potential PET-OMat, finite-difference Hessian to precondition DFT's relaxation, 2 runs (9 atoms): 10 to 13 s each on 4 vCPUs (AMD EPYC).", "Our DFT code, HSE06 single point with band energies (9 atoms, 18 k-points, bands at 2 k-points): 18 s on 16 vCPUs (AMD EPYC)."]}}], "run_times": {"this_property": ["Our DFT code, HSE06 single point with band energies (9 atoms, 108 k-points, bands at 8 k-points): 2.7 min on 16 vCPUs (AMD EPYC)."]}}